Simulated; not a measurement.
{"what": "Modifying a surface, as before an etch: Se replaced by O, on a monolayer of WSe₂", "coverage": "8 exchanges in the cell, which is 5.3 per nm², or 1/2 for each (1×1) cell of the unreconstructed face", "series": "The coverage changes, through 1, 4, 8, 12 and 16 in the cell.", "method": "Plane-wave PAW DFT in our DFT code, with a smooth cutoff centred on 570 eV, a Γ-centred 3×3 mesh, a dipole correction, and Gaussian smearing of 0.02 eV, extrapolated to zero. Slabs and gases were relaxed in r²SCAN+rVV10. RPBE, rev-vdW-DF2 and HSE06 are single points on the r²SCAN+rVV10 structures and lattice, and of those only rev-vdW-DF2 has dispersion. The cell keeps the untreated lattice, so a modified layer can be strained. Energies have no zero-point, thermal or spin–orbit terms, and none is a barrier. Each slab's energy had a search for lower electronic states, spin-polarised ones included (a lighter one in HSE06). Each gas is the lowest of a few shapes, in each functional's own lowest spin, which needn't be the measured ground state.", "starting_surface": "W₁₆Se₃₂, over 150.9 Å². The sheet has the bulk crystal's lattice, and its lowest plane of atoms is held.", "search": "Basin hopping with short anneals, on the learned potential PET-MAD-S (1.6), which has no spin, tried 11,574 structures, with the added atoms on the surface, in its bonds and beneath it. The lowest structures on like materials were also tried here, first on a learned potential. The surface's own atoms could move, but none was added or lost beyond the exchange, which fixes only the net composition. A structure didn't count if a molecule had come off, if two like added atoms had bonded, if one lay among the held atoms, or if it stood over 6 Å above the starting top. DFT calculated 16 of them and relaxed 15, with PET-MAD-S choosing the optimiser's steps. The lowest in this cell needn't be the real surface's form, nor one that it can reach.", "known_errors": "This surface's values haven't been checked against measurements. On elemental metals, r²SCAN+rVV10 overbound 14 measured adatoms by a mean 12% of their bonds (0.41 eV), and RPBE erred by 5%. Against nine measured enthalpies of reactions among main-group gases, the bare electronic energies were off by a mean 2% (0.16 eV) in r²SCAN+rVV10, 8% in RPBE, 5% in rev-vdW-DF2 and 2% in HSE06. Against four of tungsten's fluorides, which also lack spin–orbit coupling, r²SCAN+rVV10 overbound by a mean 7% (0.9 eV). Removal energies haven't been checked against measurements, and aren't etch rates. They can jump by several eV between coverages, with how well the hole heals. Of about 1,600 whose remaining atoms another calculation also reached, a fifth were over 10% lower with the rest in its lowest known form. RPBE's removal energies can be far below the others'. In one test each on Si, TiN and HfO₂, relaxing the slabs in RPBE at its own volume raised them by 1, 5 and 19% (up to 0.65 eV), which closed under a fifth of that difference. A second search, twice as hard and from another seed, ended over 0.05 eV a cell above or below the first in 3 of 78 plain overlayers, and in 33 of 76 rebuilt layers. Those 33 differed by a median 3% of the mean reaction energy (0.04 eV), and four by over 10%. On the same structures and one k-point, VASP differed from our DFT code by a mean 0.7% in both 173 reaction energies (0.01 eV) and 100 removal energies (0.03 eV).", "lowest_structure_in_r²SCAN+rVV10": "The added atoms lie on the surface, and break none of its back bonds.", "reaction_energies_eV (negative is downhill)": [{"reaction": "Se(surface) + H₂O(g) → O(surface) + H₂Se(g)", "mean_from_the_starting_surface": {"r²SCAN+rVV10": 1.55, "RPBE": 1.22, "rev-vdW-DF2": 1.44, "HSE06": 1.8}, "methods_on_its_sign": "they agree", "mean_from_4_to_8_in_the_cell": {"r²SCAN+rVV10": 1.71, "RPBE": 1.37, "rev-vdW-DF2": 1.58, "HSE06": 1.95}}, {"reaction": "Se(surface) + 1/2 O₂(g) → O(surface) + 1/2 Se₂(g)", "mean_from_the_starting_surface": {"r²SCAN+rVV10": -0.51, "RPBE": -0.8, "rev-vdW-DF2": -0.63, "HSE06": -0.29}, "methods_on_its_sign": "they agree"}], "taking_off_an_atom": {"about": "The energy to take one atom of the surface into the gas, alone or with ligands from within 5 Å. PET-MAD-S ranked up to 12 unlike atoms that have enough within that reach, mostly with only their own and the nearest others, and DFT relaxed what the easiest of those left behind. That had no further search, so each value is an upper bound on its reaction's energy in this cell. A lone atom was taken from a modified site. Bonds and moves are net changes, since a like atom can drop into the hole. Only these products were tried.", "from_this_surface": [{"leaves_as": "WO₃(g)", "its_unpaired_electrons_in_r²SCAN+rVV10": 0, "energy_eV": {"r²SCAN+rVV10": 12.17, "RPBE": 9.53, "rev-vdW-DF2": 11.45, "HSE06": 11.49}, "methods_on_the_sign": "they agree", "bonds_cut": {"W–O": 7, "Se–W": 4}, "its_ligands": "It had 2 of its 3 ligands, and took 1 from other atoms.", "atoms_tried": 2, "largest_move_of_the_rest_Å": 0.18}, {"leaves_as": "SeO₂(g)", "its_unpaired_electrons_in_r²SCAN+rVV10": 0, "energy_eV": {"r²SCAN+rVV10": 11.91, "RPBE": 9.65, "rev-vdW-DF2": 11.21, "HSE06": 11.26}, "methods_on_the_sign": "they agree", "bonds_cut": {"Se–W": 3, "W–O": 6}, "its_ligands": "It had none of its 2 ligands, and took 2 from other atoms.", "atoms_tried": 1, "largest_move_of_the_rest_Å": 0.15}], "from_the_starting_surface": [{"leaves_as": "Se(g)", "its_unpaired_electrons_in_r²SCAN+rVV10": 2, "energy_eV": {"r²SCAN+rVV10": 5.79, "RPBE": 4.7, "rev-vdW-DF2": 5.65, "HSE06": 5.54}, "methods_on_the_sign": "they agree", "bonds_cut": {"Se–W": 3}, "atoms_tried": 1, "largest_move_of_the_rest_Å": 0.08}]}, "the_modified_layer": {"about": "All in r²SCAN+rVV10, as means over each group. For the surface's own atoms, two numbers are the values before and after the modification. Bonds are judged by distance. A back bond joins two of the starting surface's atoms, other than H and terminal groups, and counts as broken once it's 25% longer or another atom has gone into it. ICOHP (more negative for a stronger covalent bond, and not a bond energy) and the bond order ICOBI come from our DFT code's own, still provisional projection, and compare only between bonds of the same elements. Bader's charges are left out where their basins are in doubt. Löwdin's depend on the projection, and show only trends.", "added_atoms": [{"atoms": "8 O, bonded to 3 W", "height_over_those_Å": 1.05, "Bader_charge_e": -1.13, "Löwdin_charge_e": -0.66, "O–W": {"length_Å": 2.125, "ICOHP_eV": -3.83, "ICOBI": 0.55}}], "lowest_and_highest_added_atom_over_the_starting_top_Å": [-0.6, -0.6], "mean_distance_to_the_nearest_like_added_atom_Å": {"O": 3.26}, "the_surface's_atoms": [{"atoms": "8 W, bonded to 1 O of the added atoms", "rise_Å": 0.02, "Bader_charge_e": [1.18, 1.35], "change_of_Löwdin_charge_e": 0.2, "back_bonds_an_atom": {"before": 6.0, "kept": 5.0, "lost_in_the_exchange": 1.0}, "kept_back_bonds": {"to": "Se", "length_Å": [2.53, 2.563], "ICOHP_eV": [-3.38, -3.27], "ICOBI": [0.654, 0.659]}}, {"atoms": "8 W, bonded to 2 O of the added atoms", "rise_Å": 0.01, "Bader_charge_e": [1.18, 1.54], "change_of_Löwdin_charge_e": 0.38, "back_bonds_an_atom": {"before": 6.0, "kept": 4.0, "lost_in_the_exchange": 2.0}, "kept_back_bonds": {"to": "Se", "length_Å": [2.53, 2.543], "ICOHP_eV": [-3.38, -3.39], "ICOBI": [0.654, 0.683]}}], "broken_back_bonds_in_the_cell": 0}, "levels_eV": {"about": "The edges are the highest filled and lowest empty levels on the mesh, from the vacuum over the top face.", "edges": {"r²SCAN+rVV10": {"before": {"whole_slab": [-5.35, -3.65]}, "after": {"whole_slab": [-5.47, -4.58]}}, "HSE06": {"before": {"whole_slab": [-5.48, -3.44]}, "after": {"whole_slab": [-5.71, -4.43]}}}, "rise_of_the_vacuum_level_over_the_held_atoms'_potential": {"r²SCAN+rVV10": 0.72, "RPBE": 0.7, "rev-vdW-DF2": 0.7, "HSE06": 0.77}}, "other_structures": {"others_that_r²SCAN+rVV10_relaxed_to_within_0.01_to_0.2_eV_a_cell": 5}, "structure": {"about": "Relaxed in r²SCAN+rVV10, in Cartesian Å, and without its 0 deepest atoms.", "cell": [[13.2, 0.0, 0.0], [-6.6, 11.431, 0.0], [0.0, 0.0, 23.0]], "added": ["O 4.98 6.70 4.73", "O 8.24 6.63 4.73", "O 9.93 3.84 4.73", "O 3.29 9.49 4.73", "O 0.03 9.56 4.73", "O 4.94 0.92 4.73", "O -0.01 3.77 4.73", "O 1.67 0.98 4.73"], "others": ["Se 6.64 3.87 5.36", "Se 8.22 0.89 5.36", "Se -1.68 6.61 5.36", "Se 1.69 6.73 5.36", "Se 6.57 9.47 5.36", "Se -3.26 9.59 5.36", "Se 3.27 3.75 5.36", "Se 11.59 1.01 5.36", "W 9.90 1.99 3.69", "W 6.53 1.86 3.69", "W -3.37 7.58 3.69", "W 4.95 4.85 3.69", "W 0.00 7.71 3.69", "W 1.58 4.72 3.69", "W 4.88 10.44 3.69", "W -4.95 10.56 3.69", "W 8.33 4.81 3.68", "W 3.38 7.67 3.68", "W 1.65 10.39 3.68", "W 6.60 7.53 3.68", "W -1.65 4.67 3.68", "W -1.57 10.53 3.68", "W 0.08 1.95 3.68", "W 3.30 1.82 3.68", "Se 8.25 0.95 2.00", "Se 8.25 6.67 2.00", "Se 6.60 3.81 2.00", "Se 4.95 6.67 2.00", "Se 9.90 3.81 2.00", "Se 3.30 9.53 2.00", "Se -1.65 6.67 2.00", "Se 0.00 9.53 2.00", "Se 3.30 3.81 2.00", "Se 1.65 6.67 2.00", "Se -3.30 9.53 2.00", "Se 11.55 0.95 2.00", "Se 6.60 9.53 2.00", "Se 4.95 0.95 2.00", "Se 0.00 3.81 2.00", "Se 1.65 0.95 2.00"]}, "run_times": ["r²SCAN+rVV10 relaxation of the starting surface in our DFT code, with other functionals' single points (48 atoms): 1,928 s on 16 vCPUs (AMD EPYC 9755).", "r²SCAN+rVV10 relaxations of a gas in our DFT code, with other functionals' single points, 7 runs (1 to 4 atoms): 143 to 1,272 s each on 8 vCPUs (AMD EPYC, AMD EPYC 9755, Intel Xeon).", "relaxations with the treatment undone, on the learned potential PET-MAD-S (1.6): 40 s on 16 vCPUs (AMD EPYC 9755).", "r²SCAN+rVV10 relaxations of the surfaces that products leave behind, in our DFT code, with other functionals' single points, 2 runs (44 to 47 atoms): 2,193 to 23,031 s each on 16 vCPUs (AMD EPYC 9755).", "HSE06 single points in our DFT code, from r²SCAN+rVV10's states, 2 runs (47 to 48 atoms): 90 to 162 s each on one H100.", "basin hopping on the learned potential PET-MAD-S (1.6), 2 runs (48 atoms): 2,679 to 2,837 s each on 16 vCPUs (AMD EPYC 9755).", "r²SCAN+rVV10 relaxations of a coverage's candidates in our DFT code, with other functionals' single points (48 atoms): 6,761 s on 16 vCPUs (AMD EPYC 9755).", "relaxations with a learned potential, and not DFT (48 atoms): 1 s on one shared H100."]}